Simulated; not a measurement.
{"formula": "Sr2MnSbO6", "space_group": "I4/m", "property": "Bader charges", "method": {"name": "r²SCAN+U (U = 1.7 eV on Mn), with Bader's analysis of the density", "program": "our DFT code", "known_error": "In our tests on over 100 crystals, our DFT code's and VASP's mean charges of an element differed by 0.01 e in the median, and by about 0.3 e at most, in perchlorates, where our DFT code's match a calculation with all the electrons."}, "notes": ["A Bader charge is not an oxidation state: in a salt it's usually smaller, and in an alloy it also counts how the atoms share the space.", "Our own script averages the atoms' charges, and gives any maximum of the density on a bond between two like atoms of a non-metal or metalloid to those atoms.", "The values leave out spin–orbit coupling.", "The remaining notes are on the crystal's structure and ground state.", "In our tests on oxides, the gap in r²SCAN with a U missed measured ones by 0.5 eV on average, and was about as often too wide as too narrow.", "r²SCAN+U can choose the wrong magnetic order, or give one to a crystal that really has none."], "structure": {"cell": {"a": 5.459, "c": 8.385}, "sites": [["Sr", "4d", 0, 0.5, 0.25], ["Mn", "2a", 0, 0, 0], ["Sb", "2b", 0, 0, 0.5], ["O", "4e", 0, 0, 0.2665], ["O", "8h", 0.1999, 0.2915, 0]], "relaxed_in": "r²SCAN+U (U = 1.7 eV on Mn)", "starting_structure": "a calculated one from the Materials Project"}, "values": {"mean_charges_e": {"Sr": 1.63, "Mn": 1.87, "Sb": 3.05, "O": -1.36}, "mean_basin_volumes_Å3": {"Sr": 15.7, "Mn": 7.8, "Sb": 8.6, "O": 12.8}}, "ground_state": {"method": "r²SCAN+U", "program": "our DFT code", "energy_above_hull_meV_per_atom": 0, "magnetic_order": "ferromagnetic"}, "notes_on_the_results": {"notes": ["The remaining notes are on the crystal's structure and ground state.", "The gap depends on the magnetic order: on the k-points of the final runs in r²SCAN+U, an order with opposed spins at +8.4 meV per Mn has a gap about 0.5 eV wider than the given order's."]}, "run_times": {"this_property": ["Our DFT code, r²SCAN+U single point with Bader charges (10 atoms, 8×8×8 k-mesh, spin-polarised): 10 s on 16 vCPUs (AMD EPYC)."]}}